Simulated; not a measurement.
{"formula": "La2Mg4NiPt", "space_group": "Amm2", "property": "optical response and colour of a metal", "method": {"name": "r²SCAN", "program": "dft", "known_error": "In our tests on 21 metals, its reflectance near 633 nm missed the measured one by 4 percentage points in the median, but by 19 to 28 in copper, TiN and AuAl₂, and in an earlier test by 38 in VN."}, "notes": ["The spectrum is that of independent particles, without local fields or spin–orbit coupling. The free electrons' damping isn't calculated, but taken as 0.1 eV. The transitions between bands are smeared by 0.1 eV, and their lifetimes, which would smooth peaks and dips, are left out.", "A reflectance is a flat surface's at normal incidence, and the colour is that of its mirror reflection in daylight. They and ε are means over polarisations. The film is free-standing and has that mean ε, and the sunlight is AM1.5G. The sphere is far smaller than the wavelength, and a value for a range is a mean over photon energy.", "r²SCAN misplaces the f levels of La, so the transitions from or to them are unreliable.", "The lowest plasmon is taken as the first energy at which ε₁ rises through zero with an ε₂ under 2, or under 5 if that zero is sharp. The strongest peak of energy loss can lie far higher. Over 8 eV ε₁ often grazes zero, so the plasmon can be many eV wide, and another zero could have counted. Its energy hasn't been tested against measurement."], "structure": {"cell": {"a": 8.291, "b": 4.296, "c": 10.303}, "sites": [["La", "2a", 0, 0, 0], ["La", "2b", 0.5, 0, 0.1167], ["Mg", "4c", 0.1914, 0, 0.7128], ["Mg", "4c", 0.3009, 0, 0.3991], ["Ni", "2a", 0, 0, 0.277], ["Pt", "2b", 0.5, 0, 0.8314]], "relaxed_in": "r²SCAN", "starting_structure": "a calculated one from the Open Quantum Materials Database"}, "values": {"unscreened_plasma_energy_of_free_electrons_eV": 3.15, "least_unscreened_plasma_energy_over_polarisations_eV": 2.16, "polarisation_of_plasmon_and_onset": "along b", "lowest_plasmon_eV": 11.31, "interband_onset_eV": null, "reflectance_percent": {"450 nm": 58, "550 nm": 62, "633 nm": 61, "650 nm": 60}, "permittivity_at_633_nm": {"ε1": -4.9, "ε2": 25}, "interband_ε2": {"0.5 eV": 61, "0.75 eV": 45, "1 eV": 29, "1.25 eV": 24, "1.5 eV": 24, "2 eV": 24, "3 eV": 9.9, "5 eV": 4.8}, "plasmonic_quality_−ε1/ε2_at_633_nm": 0.19, "colour_CIELAB": {"L*": 83, "a*": -2, "b*": 3, "C*": 4}, "sunlight_absorbed_by_an_opaque_piece_percent": 39, "daylight_through_a_10_nm_film_percent": 22, "width_of_hyperbolic_range_eV": 0.0, "absorption_of_a_small_sphere_in_water_um2_per_um3": {"400 to 700 nm": 18, "700 to 1350 nm": 5.4}, "mean_interband_ε2_from_800_to_2500_nm": 35}, "ground_state": {"method": "r²SCAN", "program": "dft", "energy_above_hull_meV_per_atom": 3, "magnetic_order": "none"}, "notes_on_the_results": {"notes": ["The free electrons' plasma energy is 3.15 eV (2.8 along a, 4.1 along b and 2.2 along c). The plasmon is given for light polarised along b, where the crystal conducts best. With the transitions between bands, the lowest plasmon lies at 11.31 eV, where that polarisation's ε₁ rises through zero and ε₂, with the free electrons' part, is 0.69.", "For light polarised along b, the ε₂ of the transitions between bands is already over 1 at 0.3 eV, the lowest energy that is looked at, so no onset is given. A clear window, in which it stays under 1 just above the plasmon, is looked for only where the plasmon lies under 5 eV.", "At 633 nm, depending on the polarisation, it reflects 58% along a, 62% along b and 63% along c, a contrast of 5 points.", "The absorption of a small sphere of it in water has no strong, clear peak between 0.5 and 5 eV, but rises to 99 μm² per μm³ by 5 eV. The sphere's plasmon needs ε₁ near −3.5 and a small ε₂.", "From 0.3 eV, the lowest energy that is looked at, to 1.86 eV, ε₁ is negative for one polarisation and positive for another. But to count as hyperbolic it has to be larger in size than ε₂ in both, and no such range is 0.05 eV wide. Within that stretch it comes nearest at 1.21 eV, where ε is −4.0 + 23i along a, −8.7 + 23i along b and 10 + 27i along c."]}, "run_times": {"this_property": ["r²SCAN single point with independent-particle optics (8 atoms, 400 k-points, 200-point k-mesh for the optics, 136 bands, k·p interpolation between the k-points): 2.1 min on 4 vCPUs (AMD EPYC)."]}}